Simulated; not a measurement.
{"material": "amorphous Ti₀.₇B₀.₃O₁.₅₉N₀.₁₈ on GaN", "family": "amorphous insulators on GaN and silicon carbide", "design": {"channel": "GaN", "host": "Ti", "guest": "B", "share": 0.3, "nitrogen": 0.1}, "what": "one periodic stack of amorphous Ti₀.₇B₀.₃O₁.₅₉N₀.₁₈ and GaN(0001), with two interfaces", "formula": "Ga120Ti30B13H18N129O75", "method": "Quenched from the melt with the learned potential PET-MAD, and partly relaxed in r²SCAN with the channel's inner planes held. The barriers use this stack's line-up, HSE06 edges for the channel, and dielectric-dependent PBE0 edges for the vibrating glass. The channel is two mirrored halves, whose backs are capped with hydrogen and face each other across a gap.", "check_against_measurements": {"summary": "Barriers for holes were compared with 18 photoemission values from three groups, mostly of simple oxides on GaN. A change of insulator within one group's values was 0.63 eV off, against 1.03 eV for predicting no change, but among the metal oxides alone it was hardly better than predicting no change. Barriers for electrons failed the same check (1.6 eV off, no better than no change), and oxynitrides, the interface's own dipole and the other properties are unchecked.", "properties": {"barrier for holes": {"bar": "missed, with an error in a change of 0.63 eV, where 0.5 was allowed and predicting no change gives 1.03", "least_change_taken_as_resolved": "0.65 eV"}}, "failed": {"barrier for electrons": "an error in a change of 1.63 eV, against a bar of 0.50 and 1.60 for predicting no change"}}, "known_limit": "Against 12 measured cases on GaN and SiC, ten of this method's conduction edges were within about 0.8 eV, as often high as low. MgO's was about 3 eV too low, and that of an oxide of Al and Ti 1.5 eV too high. So a change in the barrier for electrons between insulators was no better than predicting none.", "caveats": ["By our own rule, a cell is partly crystallised if its cations' strongest Bragg peak is over half a perfect crystal's. Glassy ones have 0.15 to 0.4 of it, and some lie between.", "The hybrid's gaps of these glasses can miss those of real films by about 2 eV either way. Silica's is 9.9 eV against a measured 8.9 (Afanas'ev and Stesmans, 2000), and MgO's barriers on GaN are 2.3 eV for holes and 0.1 for electrons, against a measured 1.2 and 2.8 (Supardan and colleagues, 2019)."], "against_photoemission": "This very pair wasn't compared. In the check's TiO₂ on GaN, the insulator's conduction edge over the channel's valence edge is 0.53 eV above one group's measured value, and the barrier for holes is 0.34 eV above one group's measured value. Nitrogen moves the valence edge, and this design may miss by another amount.", "quench_ps": 14.1, "partly_crystallised": false, "strongest_bragg_peak_of_the_cations": 0.201, "barriers_ev": {"electrons": 0.473, "holes": 1.016}, "r2scan_gap_at_one_k_point_ev": 1.866, "largest_force_left_ev_angstrom": 0.379, "structure_from_learned_potential": {"lattice_angstrom": [[9.567, 5.524, 0.0], [-9.567, 5.524, 0.0], [0.0, 0.0, 45.718]], "sites_fractional": [["Ga", 0.9979, 0.4991, 0.6082], ["Ga", 0.1638, 0.8337, 0.6173], ["Ga", 0.0062, 0.0053, 0.6153], ["Ga", 0.1743, 0.3314, 0.6134], ["Ga", 0.3351, 0.6714, 0.6154], ["Ga", 0.3343, 0.1631, 0.6128], ["Ga", 0.5106, 0.5018, 0.6155], ["Ga", 0.6679, 0.8328, 0.6119], ["Ga", 0.4999, 0.9993, 0.6141], ["Ga", 0.6638, 0.3303, 0.6118], ["Ga", 0.8351, 0.6661, 0.6115], ["Ga", 0.8302, 0.1602, 0.614], ["N", 0.165, 0.667, 0.6008], ["N", 0.3309, 0.993, 0.6002], ["N", 0.1704, 0.1664, 0.5985], ["N", 0.3397, 0.5043, 0.6023], ["N", 0.5003, 0.8343, 0.5994], ["N", 0.4978, 0.3324, 0.5989], ["N", 0.6698, 0.6675, 0.5986], ["N", 0.8377, 0.999, 0.5996], ["N", 0.6675, 0.1655, 0.5993], ["N", 0.831, 0.4945, 0.5979], ["N", 0.0022, 0.8373, 0.6002], ["N", 0.0023, 0.3313, 0.602], ["Ga", 0.1681, 0.669, 0.557], ["Ga", 0.3328, 0.9985, 0.5574], ["Ga", 0.1669, 0.1657, 0.5565], ["Ga", 0.3353, 0.5014, 0.5581], ["Ga", 0.5, 0.8339, 0.5569], ["Ga", 0.499, 0.3334, 0.5567], ["Ga", 0.6666, 0.6665, 0.5564], ["Ga", 0.8346, 0.9994, 0.557], ["Ga", 0.6663, 0.166, 0.5568], ["Ga", 0.832, 0.4992, 0.5555], ["Ga", 0.0014, 0.8351, 0.5575], ["Ga", 0.0001, 0.3316, 0.5568], ["N", 0.0, 0.5, 0.5429], ["N", 0.1667, 0.8333, 0.5429], ["N", 0.0, 0.0, 0.5429], ["N", 0.1667, 0.3333, 0.5429], ["N", 0.3333, 0.6667, 0.5429], ["N", 0.3333, 0.1667, 0.5429], ["N", 0.5, 0.5, 0.5429], ["N", 0.6667, 0.8333, 0.5429], ["N", 0.5, 0.0, 0.5429], ["N", 0.6667, 0.3333, 0.5429], ["N", 0.8333, 0.6667, 0.5429], ["N", 0.8333, 0.1667, 0.5429], ["Ga", 0.0, 0.5, 0.5001], ["Ga", 0.1667, 0.8333, 0.5001], ["Ga", 0.0, 0.0, 0.5001], ["Ga", 0.1667, 0.3333, 0.5001], ["Ga", 0.3333, 0.6667, 0.5001], ["Ga", 0.3333, 0.1667, 0.5001], ["Ga", 0.5, 0.5, 0.5001], ["Ga", 0.6667, 0.8333, 0.5001], ["Ga", 0.5, 0.0, 0.5001], ["Ga", 0.6667, 0.3333, 0.5001], ["Ga", 0.8333, 0.6667, 0.5001], ["Ga", 0.8333, 0.1667, 0.5001], ["N", 0.1667, 0.6667, 0.4861], ["N", 0.3333, 1.0, 0.4861], ["N", 0.1667, 0.1667, 0.4861], ["N", 0.3333, 0.5, 0.4861], ["N", 0.5, 0.8333, 0.4861], ["N", 0.5, 0.3333, 0.4861], ["N", 0.6667, 0.6667, 0.4861], ["N", 0.8333, 1.0, 0.4861], ["N", 0.6667, 0.1667, 0.4861], ["N", 0.8333, 0.5, 0.4861], ["N", 0.0, 0.8333, 0.4861], ["N", 1.0, 0.3333, 0.4861], ["Ga", 0.1667, 0.6667, 0.4433], ["Ga", 0.3333, 1.0, 0.4433], ["Ga", 0.1667, 0.1667, 0.4433], ["Ga", 0.3333, 0.5, 0.4433], ["Ga", 0.5, 0.8333, 0.4433], ["Ga", 0.5, 0.3333, 0.4433], ["Ga", 0.6667, 0.6667, 0.4433], ["Ga", 0.8333, 1.0, 0.4433], ["Ga", 0.6667, 0.1667, 0.4433], ["Ga", 0.8333, 0.5, 0.4433], ["Ga", 0.0, 0.8333, 0.4433], ["Ga", 1.0, 0.3333, 0.4433], ["N", 0.0, 0.5, 0.4293], ["N", 0.1667, 0.8333, 0.4293], ["N", 0.0, 0.0, 0.4293], ["N", 0.1667, 0.3333, 0.4293], ["N", 0.3333, 0.6667, 0.4293], ["N", 0.3333, 0.1667, 0.4293], ["N", 0.5, 0.5, 0.4293], ["N", 0.6667, 0.8333, 0.4293], ["N", 0.5, 0.0, 0.4293], ["N", 0.6667, 0.3333, 0.4293], ["N", 0.8333, 0.6667, 0.4293], ["N", 0.8333, 0.1667, 0.4293], ["Ga", 0.0, 0.5, 0.3865], ["Ga", 0.1667, 0.8333, 0.3865], ["Ga", 0.0, 0.0, 0.3865], ["Ga", 0.1667, 0.3333, 0.3865], ["Ga", 0.3333, 0.6667, 0.3865], ["Ga", 0.3333, 0.1667, 0.3865], ["Ga", 0.5, 0.5, 0.3865], ["Ga", 0.6667, 0.8333, 0.3865], ["Ga", 0.5, 0.0, 0.3865], ["Ga", 0.6667, 0.3333, 0.3865], ["Ga", 0.8333, 0.6667, 0.3865], ["Ga", 0.8333, 0.1667, 0.3865], ["N", 0.1667, 0.6667, 0.3725], ["N", 0.3333, 1.0, 0.3725], ["N", 0.1667, 0.1667, 0.3725], ["N", 0.3333, 0.5, 0.3725], ["N", 0.5, 0.8333, 0.3725], ["N", 0.5, 0.3333, 0.3725], ["N", 0.6667, 0.6667, 0.3725], ["N", 0.8333, 1.0, 0.3725], ["N", 0.6667, 0.1667, 0.3725], ["N", 0.8333, 0.5, 0.3725], ["N", 0.0, 0.8333, 0.3725], ["N", 1.0, 0.3333, 0.3725], ["H", 0.3333, 1.0, 0.3502], ["H", 0.1667, 0.1667, 0.3502], ["H", 0.3333, 0.5, 0.3502], ["H", 0.5, 0.8333, 0.3502], ["H", 0.6667, 0.6667, 0.3502], ["H", 0.6667, 0.1667, 0.3502], ["H", 0.8333, 0.5, 0.3502], ["H", 0.0, 0.8333, 0.3502], ["H", 1.0, 0.3333, 0.3502], ["Ga", 0.9954, 0.4998, 0.0015], ["Ga", 0.1628, 0.8297, 0.9981], ["Ga", 0.9982, 0.9982, 0.0016], ["Ga", 0.1638, 0.3392, 0.9981], ["Ga", 0.3331, 0.6664, 0.0039], ["Ga", 0.33, 0.1657, 0.9978], ["Ga", 0.4963, 0.4993, 0.0008], ["Ga", 0.6669, 0.8347, 0.0024], ["Ga", 0.4981, 0.9966, 0.998], ["Ga", 0.6633, 0.3373, 0.0001], ["Ga", 0.8348, 0.6703, 0.0016], ["Ga", 0.8332, 0.1679, 0.9977], ["N", 0.1631, 0.6648, 0.0147], ["N", 0.3325, 0.0003, 0.0119], ["N", 0.167, 0.1719, 0.0121], ["N", 0.33, 0.4974, 0.0151], ["N", 0.5003, 0.8359, 0.0155], ["N", 0.4936, 0.3301, 0.014], ["N", 0.6643, 0.6655, 0.0141], ["N", 0.8349, 0.0045, 0.0148], ["N", 0.664, 0.1675, 0.0119], ["N", 0.8297, 0.5004, 0.0152], ["N", 0.0021, 0.8336, 0.0156], ["N", 0.9964, 0.3324, 0.0139], ["Ga", 0.1655, 0.6668, 0.057], ["Ga", 0.3334, 0.0001, 0.0556], ["Ga", 0.1677, 0.1683, 0.0558], ["Ga", 0.3325, 0.4987, 0.0572], ["Ga", 0.5005, 0.8346, 0.0575], ["Ga", 0.4989, 0.3323, 0.0566], ["Ga", 0.6664, 0.6662, 0.057], ["Ga", 0.8342, 0.0016, 0.057], ["Ga", 0.6665, 0.1665, 0.0557], ["Ga", 0.8328, 0.4999, 0.0572], ["Ga", 0.0009, 0.8333, 0.0573], ["Ga", 0.9996, 0.3326, 0.0564], ["N", 0.0, 0.5, 0.0708], ["N", 0.1667, 0.8333, 0.0708], ["N", 0.0, 0.0, 0.0708], ["N", 0.1667, 0.3333, 0.0708], ["N", 0.3333, 0.6667, 0.0708], ["N", 0.3333, 0.1667, 0.0708], ["N", 0.5, 0.5, 0.0708], ["N", 0.6667, 0.8333, 0.0708], ["N", 0.5, 0.0, 0.0708], ["N", 0.6667, 0.3333, 0.0708], ["N", 0.8333, 0.6667, 0.0708], ["N", 0.8333, 0.1667, 0.0708], ["Ga", 0.0, 0.5, 0.1136], ["Ga", 0.1667, 0.8333, 0.1136], ["Ga", 0.0, 0.0, 0.1136], ["Ga", 0.1667, 0.3333, 0.1136], ["Ga", 0.3333, 0.6667, 0.1136], ["Ga", 0.3333, 0.1667, 0.1136], ["Ga", 0.5, 0.5, 0.1136], ["Ga", 0.6667, 0.8333, 0.1136], ["Ga", 0.5, 0.0, 0.1136], ["Ga", 0.6667, 0.3333, 0.1136], ["Ga", 0.8333, 0.6667, 0.1136], ["Ga", 0.8333, 0.1667, 0.1136], ["N", 0.1667, 0.6667, 0.1276], ["N", 0.3333, 1.0, 0.1276], ["N", 0.1667, 0.1667, 0.1276], ["N", 0.3333, 0.5, 0.1276], ["N", 0.5, 0.8333, 0.1276], ["N", 0.5, 0.3333, 0.1276], ["N", 0.6667, 0.6667, 0.1276], ["N", 0.8333, 1.0, 0.1276], ["N", 0.6667, 0.1667, 0.1276], ["N", 0.8333, 0.5, 0.1276], ["N", 0.0, 0.8333, 0.1276], ["N", 1.0, 0.3333, 0.1276], ["Ga", 0.1667, 0.6667, 0.1704], ["Ga", 0.3333, 1.0, 0.1704], ["Ga", 0.1667, 0.1667, 0.1704], ["Ga", 0.3333, 0.5, 0.1704], ["Ga", 0.5, 0.8333, 0.1704], ["Ga", 0.5, 0.3333, 0.1704], ["Ga", 0.6667, 0.6667, 0.1704], ["Ga", 0.8333, 1.0, 0.1704], ["Ga", 0.6667, 0.1667, 0.1704], ["Ga", 0.8333, 0.5, 0.1704], ["Ga", 0.0, 0.8333, 0.1704], ["Ga", 1.0, 0.3333, 0.1704], ["N", 0.0, 0.5, 0.1844], ["N", 0.1667, 0.8333, 0.1844], ["N", 0.0, 0.0, 0.1844], ["N", 0.1667, 0.3333, 0.1844], ["N", 0.3333, 0.6667, 0.1844], ["N", 0.3333, 0.1667, 0.1844], ["N", 0.5, 0.5, 0.1844], ["N", 0.6667, 0.8333, 0.1844], ["N", 0.5, 0.0, 0.1844], ["N", 0.6667, 0.3333, 0.1844], ["N", 0.8333, 0.6667, 0.1844], ["N", 0.8333, 0.1667, 0.1844], ["Ga", 0.0, 0.5, 0.2272], ["Ga", 0.1667, 0.8333, 0.2272], ["Ga", 0.0, 0.0, 0.2272], ["Ga", 0.1667, 0.3333, 0.2272], ["Ga", 0.3333, 0.6667, 0.2272], ["Ga", 0.3333, 0.1667, 0.2272], ["Ga", 0.5, 0.5, 0.2272], ["Ga", 0.6667, 0.8333, 0.2272], ["Ga", 0.5, 0.0, 0.2272], ["Ga", 0.6667, 0.3333, 0.2272], ["Ga", 0.8333, 0.6667, 0.2272], ["Ga", 0.8333, 0.1667, 0.2272], ["N", 0.1667, 0.6667, 0.2412], ["N", 0.3333, 1.0, 0.2412], ["N", 0.1667, 0.1667, 0.2412], ["N", 0.3333, 0.5, 0.2412], ["N", 0.5, 0.8333, 0.2412], ["N", 0.5, 0.3333, 0.2412], ["N", 0.6667, 0.6667, 0.2412], ["N", 0.8333, 1.0, 0.2412], ["N", 0.6667, 0.1667, 0.2412], ["N", 0.8333, 0.5, 0.2412], ["N", 0.0, 0.8333, 0.2412], ["N", 1.0, 0.3333, 0.2412], ["H", 0.3333, 1.0, 0.2635], ["H", 0.1667, 0.1667, 0.2635], ["H", 0.3333, 0.5, 0.2635], ["H", 0.5, 0.8333, 0.2635], ["H", 0.6667, 0.6667, 0.2635], ["H", 0.6667, 0.1667, 0.2635], ["H", 0.8333, 0.5, 0.2635], ["H", 0.0, 0.8333, 0.2635], ["H", 1.0, 0.3333, 0.2635], ["O", 0.6675, 0.4471, 0.9109], ["Ti", 0.3025, 0.7888, 0.9394], ["Ti", 0.2461, 0.3967, 0.6918], ["O", 0.4131, 0.089, 0.7155], ["B", 0.3063, 0.1281, 0.9262], ["O", 0.355, 0.1875, 0.9551], ["O", 0.9325, 0.8086, 0.7753], ["O", 0.1824, 0.62, 0.714], ["O", 0.5179, 0.0228, 0.6548], ["O", 0.3257, 0.719, 0.6536], ["O", 0.4023, 0.2204, 0.9062], ["O", 0.0237, 0.4826, 0.8576], ["O", 0.6554, 0.3855, 0.9612], ["B", 0.6007, 0.6434, 0.8025], ["B", 0.7282, 0.3779, 0.8962], ["O", 0.8308, 0.7799, 0.6861], ["Ti", 0.6161, 0.6729, 0.6777], ["O", 0.8992, 0.8867, 0.9097], ["Ti", 0.9689, 0.307, 0.8681], ["Ti", 0.2033, 0.8256, 0.8285], ["N", 0.5797, 0.5177, 0.655], ["Ti", 0.5777, 0.3767, 0.7774], ["N", 0.8647, 0.4095, 0.9065], ["O", 0.0158, 0.9724, 0.9631], ["O", 0.2066, 0.4155, 0.789], ["O", 0.9839, 0.548, 0.6831], ["O", 0.7829, 0.1682, 0.8664], ["Ti", 0.9744, 0.5941, 0.8793], ["O", 0.2732, 0.7053, 0.8302], ["N", 0.8593, 0.9663, 0.8615], ["B", 0.2787, 0.8774, 0.8791], ["B", 0.5569, 0.7857, 0.8962], ["B", 0.8493, 0.8896, 0.7032], ["O", 0.8614, 0.6796, 0.9617], ["O", 0.3111, 0.9473, 0.798], ["Ti", 0.5719, 0.7971, 0.7306], ["N", 0.1918, 0.1971, 0.6978], ["N", 0.6057, 0.054, 0.7672], ["O", 0.2944, 0.4104, 0.7316], ["Ti", 0.0402, 0.2469, 0.795], ["Ti", 0.3702, 0.4996, 0.7673], ["O", 0.8562, 0.1899, 0.7837], ["B", 0.827, 0.9216, 0.892], ["N", 0.1728, 0.8156, 0.9571], ["O", 0.7683, 0.9609, 0.7632], ["O", 0.3707, 0.4186, 0.9114], ["Ti", 0.5785, 0.1479, 0.7336], ["Ti", 0.2305, 0.2023, 0.7376], ["B", 0.1425, 0.1657, 0.6675], ["O", 0.9525, 0.4742, 0.9613], ["O", 0.9541, 0.9456, 0.7228], ["O", 0.5086, 0.412, 0.8503], ["O", 0.5894, 0.9912, 0.8266], ["O", 0.296, 0.4636, 0.86], ["N", 0.4847, 0.8116, 0.6978], ["O", 0.0187, 0.0654, 0.8024], ["O", 0.6662, 0.1386, 0.7019], ["Ti", 0.1343, 0.8449, 0.7653], ["Ti", 0.9736, 0.3335, 0.937], ["O", 0.865, 0.6348, 0.6488], ["O", 0.6357, 0.3212, 0.6519], ["Ti", 0.678, 0.9882, 0.9422], ["O", 0.0626, 0.7509, 0.7248], ["O", 0.4796, 0.6361, 0.8124], ["O", 0.5631, 0.2495, 0.8094], ["O", 0.7528, 0.935, 0.7039], ["Ti", 0.4983, 0.3713, 0.936], ["O", 0.2057, 0.5948, 0.9195], ["Ti", 0.4754, 0.1518, 0.6764], ["Ti", 0.6609, 0.4067, 0.8396], ["Ti", 0.3447, 0.3346, 0.8738], ["B", 0.3938, 0.7068, 0.677], ["O", 0.3449, 0.1397, 0.6527], ["O", 0.1889, 0.0135, 0.919], ["O", 0.5219, 0.776, 0.8665], ["O", 0.0623, 0.7136, 0.7991], ["O", 0.0452, 0.0462, 0.6551], ["O", 0.6074, 0.6635, 0.7185], ["Ti", 0.6614, 0.9983, 0.6759], ["Ti", 0.3167, 0.5377, 0.9342], ["O", 0.5309, 0.3373, 0.6926], ["Ti", 0.9802, 0.7166, 0.6778], ["O", 0.3296, 0.9642, 0.8555], ["O", 0.5702, 0.5527, 0.7789], ["O", 0.9549, 0.6751, 0.914], ["O", 0.1995, 0.1688, 0.8608], ["Ti", 0.0245, 0.8662, 0.9358], ["O", 0.7991, 0.1117, 0.6527], ["O", 0.3934, 0.5765, 0.679], ["O", 0.2017, 0.2984, 0.6525], ["O", 0.0913, 0.4098, 0.6891], ["O", 0.6397, 0.817, 0.6521], ["O", 0.6693, 0.3109, 0.8706], ["O", 0.3928, 0.3058, 0.7658], ["O", 0.1449, 0.7614, 0.8723], ["Ti", 0.3757, 0.6345, 0.8433], ["O", 0.1669, 0.0202, 0.7565], ["O", 0.033, 0.8692, 0.8347], ["O", 0.8403, 0.5844, 0.8529], ["O", 0.3481, 0.8834, 0.9036], ["O", 0.6477, 0.3271, 0.7487], ["O", 0.352, 0.6735, 0.9642], ["O", 0.5042, 0.9647, 0.9568], ["B", 0.0809, 0.526, 0.695], ["O", 0.7274, 0.7246, 0.8144], ["Ti", 0.9572, 0.9783, 0.7616], ["Ti", 0.0363, 0.0379, 0.8421], ["B", 0.1704, 0.722, 0.728], ["O", 0.0714, 0.1853, 0.7554], ["O", 0.1318, 0.8274, 0.6572], ["B", 0.5878, 0.4009, 0.6669], ["Ti", 0.8849, 0.6991, 0.8119], ["O", 0.0323, 0.2853, 0.9032], ["O", 0.4289, 0.6743, 0.7563], ["O", 0.6912, 0.8659, 0.9631], ["O", 0.7484, 0.5039, 0.8027], ["O", 0.4645, 0.4829, 0.9607], ["O", 0.1498, 0.3798, 0.9581], ["B", 0.7469, 0.0698, 0.7716], ["Ti", 0.8367, 0.526, 0.9402], ["N", 0.6902, 0.9198, 0.9015], ["Ti", 0.5093, 0.054, 0.8025], ["Ti", 0.6994, 0.9881, 0.8588], ["O", 0.2583, 0.7963, 0.7504], ["N", 0.8326, 0.1688, 0.9548], ["O", 0.4811, 0.6966, 0.9166], ["O", 0.0257, 0.2439, 0.8359]]}, "structure_after_r2scan": {"lattice_angstrom": [[9.567, 5.524, 0.0], [-9.567, 5.524, 0.0], [0.0, 0.0, 45.718]], "sites_fractional": [["Ga", 0.9997, 0.5046, 0.6177], ["Ga", 0.167, 0.8333, 0.6139], ["Ga", 0.007, 0.0059, 0.6144], ["Ga", 0.1715, 0.3304, 0.614], ["Ga", 0.3341, 0.6711, 0.6136], ["Ga", 0.3344, 0.163, 0.6129], ["Ga", 0.5044, 0.4979, 0.614], ["Ga", 0.6666, 0.8334, 0.6112], ["Ga", 0.5, 0.9998, 0.6139], ["Ga", 0.6632, 0.3309, 0.6121], ["Ga", 0.8313, 0.6651, 0.6102], ["Ga", 0.8307, 0.1608, 0.6145], ["N", 0.163, 0.6647, 0.6], ["N", 0.3335, 0.996, 0.5994], ["N", 0.1712, 0.1674, 0.5984], ["N", 0.336, 0.5022, 0.6014], ["N", 0.5011, 0.8361, 0.5988], ["N", 0.4974, 0.3304, 0.5983], ["N", 0.6657, 0.6663, 0.598], ["N", 0.8379, 0.9994, 0.5995], ["N", 0.668, 0.1663, 0.5996], ["N", 0.8337, 0.4969, 0.6], ["N", 0.0003, 0.8356, 0.5995], ["N", 0.0014, 0.3343, 0.6035], ["Ga", 0.1654, 0.6661, 0.5574], ["Ga", 0.3335, 0.9993, 0.5569], ["Ga", 0.1673, 0.1666, 0.5565], ["Ga", 0.3341, 0.5005, 0.5577], ["Ga", 0.4999, 0.8341, 0.5566], ["Ga", 0.4991, 0.3329, 0.5564], ["Ga", 0.666, 0.6664, 0.5561], ["Ga", 0.8346, 0.0001, 0.557], ["Ga", 0.6666, 0.1662, 0.557], ["Ga", 0.8342, 0.499, 0.557], ["Ga", 0.0006, 0.8349, 0.557], ["Ga", 0.0001, 0.3342, 0.5584], ["N", 0.0, 0.5, 0.5429], ["N", 0.1667, 0.8333, 0.5429], ["N", 0.0, 0.0, 0.5429], ["N", 0.1667, 0.3333, 0.5429], ["N", 0.3333, 0.6667, 0.5429], ["N", 0.3333, 0.1667, 0.5429], ["N", 0.5, 0.5, 0.5429], ["N", 0.6667, 0.8333, 0.5429], ["N", 0.5, 0.0, 0.5429], ["N", 0.6667, 0.3333, 0.5429], ["N", 0.8333, 0.6667, 0.5429], ["N", 0.8333, 0.1667, 0.5429], ["Ga", 0.0, 0.5, 0.5001], ["Ga", 0.1667, 0.8333, 0.5001], ["Ga", 0.0, 0.0, 0.5001], ["Ga", 0.1667, 0.3333, 0.5001], ["Ga", 0.3333, 0.6667, 0.5001], ["Ga", 0.3333, 0.1667, 0.5001], ["Ga", 0.5, 0.5, 0.5001], ["Ga", 0.6667, 0.8333, 0.5001], ["Ga", 0.5, 0.0, 0.5001], ["Ga", 0.6667, 0.3333, 0.5001], ["Ga", 0.8333, 0.6667, 0.5001], ["Ga", 0.8333, 0.1667, 0.5001], ["N", 0.1667, 0.6667, 0.4861], ["N", 0.3333, 1.0, 0.4861], ["N", 0.1667, 0.1667, 0.4861], ["N", 0.3333, 0.5, 0.4861], ["N", 0.5, 0.8333, 0.4861], ["N", 0.5, 0.3333, 0.4861], ["N", 0.6667, 0.6667, 0.4861], ["N", 0.8333, 1.0, 0.4861], ["N", 0.6667, 0.1667, 0.4861], ["N", 0.8333, 0.5, 0.4861], ["N", 0.0, 0.8333, 0.4861], ["N", 1.0, 0.3333, 0.4861], ["Ga", 0.1667, 0.6667, 0.4433], ["Ga", 0.3333, 1.0, 0.4433], ["Ga", 0.1667, 0.1667, 0.4433], ["Ga", 0.3333, 0.5, 0.4433], ["Ga", 0.5, 0.8333, 0.4433], ["Ga", 0.5, 0.3333, 0.4433], ["Ga", 0.6667, 0.6667, 0.4433], ["Ga", 0.8333, 1.0, 0.4433], ["Ga", 0.6667, 0.1667, 0.4433], ["Ga", 0.8333, 0.5, 0.4433], ["Ga", 0.0, 0.8333, 0.4433], ["Ga", 1.0, 0.3333, 0.4433], ["N", 0.0, 0.5, 0.4293], ["N", 0.1667, 0.8333, 0.4293], ["N", 0.0, 0.0, 0.4293], ["N", 0.1667, 0.3333, 0.4293], ["N", 0.3333, 0.6667, 0.4293], ["N", 0.3333, 0.1667, 0.4293], ["N", 0.5, 0.5, 0.4293], ["N", 0.6667, 0.8333, 0.4293], ["N", 0.5, 0.0, 0.4293], ["N", 0.6667, 0.3333, 0.4293], ["N", 0.8333, 0.6667, 0.4293], ["N", 0.8333, 0.1667, 0.4293], ["Ga", 0.0, 0.5, 0.3865], ["Ga", 0.1667, 0.8333, 0.3865], ["Ga", 0.0, 0.0, 0.3865], ["Ga", 0.1667, 0.3333, 0.3865], ["Ga", 0.3333, 0.6667, 0.3865], ["Ga", 0.3333, 0.1667, 0.3865], ["Ga", 0.5, 0.5, 0.3865], ["Ga", 0.6667, 0.8333, 0.3865], ["Ga", 0.5, 0.0, 0.3865], ["Ga", 0.6667, 0.3333, 0.3865], ["Ga", 0.8333, 0.6667, 0.3865], ["Ga", 0.8333, 0.1667, 0.3865], ["N", 0.1667, 0.6667, 0.3725], ["N", 0.3333, 1.0, 0.3725], ["N", 0.1667, 0.1667, 0.3725], ["N", 0.3333, 0.5, 0.3725], ["N", 0.5, 0.8333, 0.3725], ["N", 0.5, 0.3333, 0.3725], ["N", 0.6667, 0.6667, 0.3725], ["N", 0.8333, 1.0, 0.3725], ["N", 0.6667, 0.1667, 0.3725], ["N", 0.8333, 0.5, 0.3725], ["N", 0.0, 0.8333, 0.3725], ["N", 1.0, 0.3333, 0.3725], ["H", 0.3333, 1.0, 0.3502], ["H", 0.1667, 0.1667, 0.3502], ["H", 0.3333, 0.5, 0.3502], ["H", 0.5, 0.8333, 0.3502], ["H", 0.6667, 0.6667, 0.3502], ["H", 0.6667, 0.1667, 0.3502], ["H", 0.8333, 0.5, 0.3502], ["H", 0.0, 0.8333, 0.3502], ["H", 1.0, 0.3333, 0.3502], ["Ga", 0.9967, 0.4994, 0.0017], ["Ga", 0.1648, 0.8296, 0.9981], ["Ga", 0.9998, 0.9979, 0.0013], ["Ga", 0.1655, 0.3391, 0.9985], ["Ga", 0.3348, 0.6668, 0.0037], ["Ga", 0.3318, 0.1658, 0.9979], ["Ga", 0.4981, 0.4996, 0.0009], ["Ga", 0.6681, 0.8348, 0.0024], ["Ga", 0.4996, 0.9966, 0.9982], ["Ga", 0.6646, 0.337, 0.0003], ["Ga", 0.8363, 0.6701, 0.0014], ["Ga", 0.8341, 0.1671, 0.998], ["N", 0.1648, 0.6646, 0.0146], ["N", 0.334, 0.0005, 0.0121], ["N", 0.1685, 0.1716, 0.0121], ["N", 0.3318, 0.4981, 0.015], ["N", 0.5019, 0.836, 0.0155], ["N", 0.4952, 0.3305, 0.0141], ["N", 0.6662, 0.666, 0.014], ["N", 0.8365, 0.004, 0.0147], ["N", 0.6653, 0.1673, 0.0121], ["N", 0.8311, 0.5004, 0.0152], ["N", 0.0036, 0.8334, 0.0154], ["N", 0.9977, 0.3321, 0.014], ["Ga", 0.1657, 0.6668, 0.057], ["Ga", 0.3335, 0.0002, 0.0556], ["Ga", 0.1677, 0.1681, 0.0558], ["Ga", 0.3326, 0.4989, 0.0572], ["Ga", 0.5006, 0.8347, 0.0575], ["Ga", 0.499, 0.3324, 0.0566], ["Ga", 0.6667, 0.6664, 0.057], ["Ga", 0.8345, 0.0016, 0.0569], ["Ga", 0.6665, 0.1665, 0.0557], ["Ga", 0.8329, 0.5, 0.0573], ["Ga", 0.001, 0.8332, 0.0572], ["Ga", 0.9996, 0.3326, 0.0565], ["N", 0.0, 0.5, 0.0708], ["N", 0.1667, 0.8333, 0.0708], ["N", 0.0, 0.0, 0.0708], ["N", 0.1667, 0.3333, 0.0708], ["N", 0.3333, 0.6667, 0.0708], ["N", 0.3333, 0.1667, 0.0708], ["N", 0.5, 0.5, 0.0708], ["N", 0.6667, 0.8333, 0.0708], ["N", 0.5, 0.0, 0.0708], ["N", 0.6667, 0.3333, 0.0708], ["N", 0.8333, 0.6667, 0.0708], ["N", 0.8333, 0.1667, 0.0708], ["Ga", 0.0, 0.5, 0.1136], ["Ga", 0.1667, 0.8333, 0.1136], ["Ga", 0.0, 0.0, 0.1136], ["Ga", 0.1667, 0.3333, 0.1136], ["Ga", 0.3333, 0.6667, 0.1136], ["Ga", 0.3333, 0.1667, 0.1136], ["Ga", 0.5, 0.5, 0.1136], ["Ga", 0.6667, 0.8333, 0.1136], ["Ga", 0.5, 0.0, 0.1136], ["Ga", 0.6667, 0.3333, 0.1136], ["Ga", 0.8333, 0.6667, 0.1136], ["Ga", 0.8333, 0.1667, 0.1136], ["N", 0.1667, 0.6667, 0.1276], ["N", 0.3333, 1.0, 0.1276], ["N", 0.1667, 0.1667, 0.1276], ["N", 0.3333, 0.5, 0.1276], ["N", 0.5, 0.8333, 0.1276], ["N", 0.5, 0.3333, 0.1276], ["N", 0.6667, 0.6667, 0.1276], ["N", 0.8333, 1.0, 0.1276], ["N", 0.6667, 0.1667, 0.1276], ["N", 0.8333, 0.5, 0.1276], ["N", 0.0, 0.8333, 0.1276], ["N", 1.0, 0.3333, 0.1276], ["Ga", 0.1667, 0.6667, 0.1704], ["Ga", 0.3333, 1.0, 0.1704], ["Ga", 0.1667, 0.1667, 0.1704], ["Ga", 0.3333, 0.5, 0.1704], ["Ga", 0.5, 0.8333, 0.1704], ["Ga", 0.5, 0.3333, 0.1704], ["Ga", 0.6667, 0.6667, 0.1704], ["Ga", 0.8333, 1.0, 0.1704], ["Ga", 0.6667, 0.1667, 0.1704], ["Ga", 0.8333, 0.5, 0.1704], ["Ga", 0.0, 0.8333, 0.1704], ["Ga", 1.0, 0.3333, 0.1704], ["N", 0.0, 0.5, 0.1844], ["N", 0.1667, 0.8333, 0.1844], ["N", 0.0, 0.0, 0.1844], ["N", 0.1667, 0.3333, 0.1844], ["N", 0.3333, 0.6667, 0.1844], ["N", 0.3333, 0.1667, 0.1844], ["N", 0.5, 0.5, 0.1844], ["N", 0.6667, 0.8333, 0.1844], ["N", 0.5, 0.0, 0.1844], ["N", 0.6667, 0.3333, 0.1844], ["N", 0.8333, 0.6667, 0.1844], ["N", 0.8333, 0.1667, 0.1844], ["Ga", 0.0, 0.5, 0.2272], ["Ga", 0.1667, 0.8333, 0.2272], ["Ga", 0.0, 0.0, 0.2272], ["Ga", 0.1667, 0.3333, 0.2272], ["Ga", 0.3333, 0.6667, 0.2272], ["Ga", 0.3333, 0.1667, 0.2272], ["Ga", 0.5, 0.5, 0.2272], ["Ga", 0.6667, 0.8333, 0.2272], ["Ga", 0.5, 0.0, 0.2272], ["Ga", 0.6667, 0.3333, 0.2272], ["Ga", 0.8333, 0.6667, 0.2272], ["Ga", 0.8333, 0.1667, 0.2272], ["N", 0.1667, 0.6667, 0.2412], ["N", 0.3333, 1.0, 0.2412], ["N", 0.1667, 0.1667, 0.2412], ["N", 0.3333, 0.5, 0.2412], ["N", 0.5, 0.8333, 0.2412], ["N", 0.5, 0.3333, 0.2412], ["N", 0.6667, 0.6667, 0.2412], ["N", 0.8333, 1.0, 0.2412], ["N", 0.6667, 0.1667, 0.2412], ["N", 0.8333, 0.5, 0.2412], ["N", 0.0, 0.8333, 0.2412], ["N", 1.0, 0.3333, 0.2412], ["H", 0.3333, 1.0, 0.2635], ["H", 0.1667, 0.1667, 0.2635], ["H", 0.3333, 0.5, 0.2635], ["H", 0.5, 0.8333, 0.2635], ["H", 0.6667, 0.6667, 0.2635], ["H", 0.6667, 0.1667, 0.2635], ["H", 0.8333, 0.5, 0.2635], ["H", 0.0, 0.8333, 0.2635], ["H", 1.0, 0.3333, 0.2635], ["O", 0.6729, 0.4484, 0.9108], ["Ti", 0.3058, 0.7889, 0.9397], ["Ti", 0.2206, 0.3931, 0.6922], ["O", 0.4182, 0.0901, 0.7174], ["B", 0.3109, 0.1283, 0.9267], ["O", 0.3582, 0.1876, 0.9555], ["O", 0.9575, 0.8236, 0.7788], ["O", 0.1298, 0.6044, 0.7046], ["O", 0.5142, 0.0231, 0.6547], ["O", 0.3273, 0.7213, 0.651], ["O", 0.409, 0.2203, 0.9068], ["O", 0.0332, 0.4908, 0.859], ["O", 0.6581, 0.3806, 0.9611], ["B", 0.6111, 0.6503, 0.8003], ["B", 0.733, 0.3792, 0.896], ["O", 0.8546, 0.8339, 0.6847], ["Ti", 0.6647, 0.6786, 0.6705], ["O", 0.9016, 0.8793, 0.9096], ["Ti", 0.9646, 0.3115, 0.8711], ["Ti", 0.2083, 0.8141, 0.8308], ["N", 0.5508, 0.4999, 0.6538], ["Ti", 0.5826, 0.3863, 0.7769], ["N", 0.8683, 0.4071, 0.9062], ["O", 0.0181, 0.9727, 0.9629], ["O", 0.2142, 0.422, 0.791], ["O", 0.0011, 0.548, 0.6584], ["O", 0.7801, 0.1645, 0.8702], ["Ti", 0.9798, 0.597, 0.8796], ["O", 0.2846, 0.7028, 0.83], ["N", 0.8631, 0.9687, 0.8629], ["B", 0.2915, 0.8816, 0.8796], ["B", 0.5621, 0.7822, 0.8963], ["B", 0.8477, 0.9125, 0.7069], ["O", 0.8624, 0.6772, 0.9616], ["O", 0.3114, 0.9384, 0.7978], ["Ti", 0.5576, 0.7761, 0.7247], ["N", 0.1811, 0.1911, 0.6985], ["N", 0.6145, 0.0702, 0.7692], ["O", 0.273, 0.404, 0.7326], ["Ti", 0.0459, 0.2597, 0.7983], ["Ti", 0.3697, 0.496, 0.7671], ["O", 0.8633, 0.2107, 0.7867], ["B", 0.8296, 0.9186, 0.8929], ["N", 0.1759, 0.8158, 0.9571], ["O", 0.7799, 0.9776, 0.7707], ["O", 0.372, 0.4154, 0.9123], ["Ti", 0.5857, 0.1573, 0.7342], ["Ti", 0.2239, 0.2053, 0.738], ["B", 0.1426, 0.1643, 0.6676], ["O", 0.9554, 0.4724, 0.9615], ["O", 0.9424, 0.9507, 0.7283], ["O", 0.5114, 0.414, 0.8504], ["O", 0.5986, 0.9985, 0.8271], ["O", 0.3037, 0.4666, 0.8607], ["N", 0.4719, 0.8144, 0.6956], ["O", 0.031, 0.0789, 0.8058], ["O", 0.6664, 0.1461, 0.7012], ["Ti", 0.1464, 0.8637, 0.7716], ["Ti", 0.9775, 0.3317, 0.9382], ["O", 0.8219, 0.6583, 0.6508], ["O", 0.6275, 0.3179, 0.652], ["Ti", 0.6784, 0.9879, 0.9423], ["O", 0.9869, 0.7041, 0.7098], ["O", 0.4878, 0.6347, 0.8111], ["O", 0.562, 0.2536, 0.809], ["O", 0.7388, 0.9403, 0.7087], ["Ti", 0.504, 0.3707, 0.9365], ["O", 0.2115, 0.5969, 0.9195], ["Ti", 0.4714, 0.1501, 0.6772], ["Ti", 0.6602, 0.4054, 0.8391], ["Ti", 0.3501, 0.3368, 0.8746], ["B", 0.3803, 0.7028, 0.6761], ["O", 0.3422, 0.1388, 0.6528], ["O", 0.1937, 0.014, 0.919], ["O", 0.5299, 0.7739, 0.8665], ["O", 0.0641, 0.7086, 0.8036], ["O", 0.0494, 0.0455, 0.6539], ["O", 0.6081, 0.6585, 0.7089], ["Ti", 0.652, 0.0003, 0.6769], ["Ti", 0.3204, 0.537, 0.9342], ["O", 0.5239, 0.3324, 0.6928], ["Ti", 0.9796, 0.7611, 0.6731], ["O", 0.3405, 0.9646, 0.8554], ["O", 0.5833, 0.5651, 0.7758], ["O", 0.9629, 0.6735, 0.9149], ["O", 0.2056, 0.1724, 0.8622], ["Ti", 0.0288, 0.8662, 0.9359], ["O", 0.7904, 0.1012, 0.6527], ["O", 0.3526, 0.5672, 0.6823], ["O", 0.201, 0.2976, 0.6533], ["O", 0.0586, 0.3913, 0.6827], ["O", 0.6385, 0.8088, 0.6514], ["O", 0.6757, 0.315, 0.87], ["O", 0.397, 0.3193, 0.7657], ["O", 0.1559, 0.7649, 0.8732], ["Ti", 0.3885, 0.6328, 0.8429], ["O", 0.1806, 0.0303, 0.757], ["O", 0.0385, 0.8731, 0.8373], ["O", 0.8471, 0.591, 0.853], ["O", 0.3612, 0.8871, 0.904], ["O", 0.6522, 0.3388, 0.7479], ["O", 0.3557, 0.6756, 0.9641], ["O", 0.5065, 0.9648, 0.9573], ["B", 0.0605, 0.5157, 0.6812], ["O", 0.7367, 0.7316, 0.8127], ["Ti", 0.9539, 0.9875, 0.7668], ["Ti", 0.0421, 0.0377, 0.8447], ["B", 0.0968, 0.691, 0.7194], ["O", 0.0672, 0.1863, 0.7582], ["O", 0.1356, 0.841, 0.6534], ["B", 0.571, 0.3925, 0.6662], ["Ti", 0.8898, 0.699, 0.815], ["O", 0.0382, 0.2883, 0.9044], ["O", 0.4289, 0.669, 0.7536], ["O", 0.6928, 0.8664, 0.963], ["O", 0.7503, 0.5076, 0.8033], ["O", 0.4703, 0.4836, 0.9609], ["O", 0.1531, 0.3797, 0.9586], ["B", 0.7553, 0.0873, 0.7758], ["Ti", 0.8402, 0.5243, 0.9404], ["N", 0.6937, 0.9151, 0.9024], ["Ti", 0.5142, 0.0587, 0.8038], ["Ti", 0.703, 0.9894, 0.8601], ["O", 0.1685, 0.7612, 0.7437], ["N", 0.8336, 0.1667, 0.9552], ["O", 0.4846, 0.6909, 0.9163], ["O", 0.0248, 0.2553, 0.8384]]}, "definitions": "The barrier for holes is the channel's valence edge less the insulator's, and that for electrons is the insulator's conduction edge less the channel's. By our own rule, the glass's valence edge passes over one filled level for every 20 anions, which in oxides usually puts it 0.2 to 0.7 eV under the highest, and with nitrogen can put it further. Its conduction edge passes over up to as many empty levels that are spread over fewer than ten atoms.", "run_times": ["r²SCAN and HSE06 on the channel's crystal (4 atoms): 11 s on 16 vCPUs (Intel Xeon).", "melt, quench and vibrations of the glass with PET-MAD, 6 runs (111 atoms): 938 to 2,331 s each on 4 vCPUs (AMD EPYC, Intel Xeon).", "r²SCAN relaxation of the glass in the DFT code, 6 runs (111 atoms): 244 to 857 s each on 16 vCPUs (AMD EPYC, Intel Xeon).", "levels of the glass in the DFT code, once with HSE06 and twice with dielectric-dependent PBE0, 6 runs (111 atoms): 307 to 549 s each on 16 vCPUs (AMD EPYC, Intel Xeon).", "melt and quench of the insulator on the channel with PET-MAD, 10 runs (295 atoms): 966 to 1,908 s each on 16 vCPUs (AMD EPYC, Intel Xeon).", "r²SCAN relaxation of the stack in the DFT code, 10 runs (385 atoms): 382 to 1,421 s each on 16 vCPUs (AMD EPYC, Intel Xeon)."]}